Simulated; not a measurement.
{"material": "amorphous Si₆₅Zr₂₀Al₁₅ oxide", "family": "silicate glasses and oxynitrides", "design": {"base": "Si", "second": "Al", "second_percent": 15, "third": "Zr", "third_percent": 20, "fourth": null, "fourth_percent": 0, "nitrogen": 0}, "nominal_atomic_percent": {"Al": 5.13, "O": 65.81, "Si": 22.22, "Zr": 6.84}, "method": "One cell of this glass, which learned potentials quenched from the melt and DFT then relaxed. One cell's values scatter about the glass's. Springs kept the hot anions from pairing. So fast a quench leaves more disorder than a real glass has, and the composition may really crystallise or unmix. VASP then calculated the cells in r²SCAN+rVV10 at one k-point, without spin. A cell counts as relaxed if no force is over 0.15 eV/Å. A learned potential proposes how the ions follow a strain or a field, and directions in which it slides are pinned. That can leave one cell's modulus a fifth too high. The moduli are Voigt's averages, an upper bound. Neighbours are counted within 1.32 times the cation's usual distance to its three nearest anions, and their means are over the cations. The mean bond length averages each kind of bond's median. The formation energy is from the elements' crystals and molecules, whose runs had their own cutoff and k-meshes, with no correction. The electrons' responses are plain r²SCAN's. The spectrum is of independent electrons on a finer mesh, with the empty bands raised by HSE06's shift. Tauc's line is fitted where α is 30,000 to 200,000 per cm, and no gap is given where it ends well below the cells' lowest transitions. The index is at 633 nm, from ε∞ in a finite field, with that spectrum's dispersion.", "check_against_measurements": {"summary": "Against measurements on dense films and bulk glasses of oxides and oxynitrides, this method's mean error, and its root-mean-square error in a change, were: density 1% low and 5% (45 cases); Young's modulus 18% low and 21% (29 cases); index 1% high and 3% (34 cases); dielectric constant κ 3% low and 37% (76 cases); Tauc gap 13% low and 23% (31 cases, and 1 with no value). Over amorphous materials of all sorts, they were 1% high and 2% for 50 bond lengths, and 1% high and 13% for 53 coordination numbers. No formation energy or thermal conductivity was compared.", "properties": {"density": {"bar": "met", "least_change_taken_as_resolved": "12%"}, "Young's modulus": {"bar": "missed, with an error in a change of 21% (23% among films), against a bar of 11% and 64% for predicting no change", "least_change_taken_as_resolved": "26%"}, "refractive index": {"bar": "missed, with an error in a change of 4.1% among films, against a bar of 3.5% and 19% for predicting no change", "least_change_taken_as_resolved": "7%"}, "dielectric constant κ": {"bar": "missed, with an error in a change of 37% (45% among films), against a bar of 15% and 90% for predicting no change", "least_change_taken_as_resolved": "57%"}, "Tauc gap": {"bar": "missed, with an error in a change of 23%, against a bar of 9% and 39% for predicting no change", "least_change_taken_as_resolved": "26%"}, "mean bond length": {"bar": "missed, with an error in a change of 2.7% among films, against a bar of 2% and 22% for predicting no change", "least_change_taken_as_resolved": "4%"}, "mean coordination number": {"bar": "missed, with an error in a change of 13% (15% among films), against a bar of 10% and 69% for predicting no change", "least_change_taken_as_resolved": "17%"}}}, "atoms_in_the_cell": {"Al": 6, "O": 67, "Si": 22, "Zr": 7}, "density_g_per_cm3": 2.914, "mean_coordination": 4.314, "mean_bond_length_angstrom": 1.753, "formation_energy_ev_per_atom": -3.107, "failures": ["It gave no elastic constants. They came out unstable, which this method's noise can cause."], "structure_from_the_learned_potential": {"cubic_cell_side_angstrom": 11.266, "positions_angstrom": {"Al": [[0.503, 4.778, 8.474], [5.902, 11.127, 10.325], [9.069, 4.999, 4.515], [10.814, 8.581, 5.839], [0.564, 9.901, 3.186], [9.699, 1.967, 3.647]], "O": [[4.682, 10.016, 3.005], [1.145, 9.093, 6.491], [6.638, 8.538, 9.211], [2.48, 1.011, 9.137], [6.931, 1.877, 8.469], [10.574, 4.305, 5.231], [0.434, 1.959, 10.656], [10.361, 10.166, 2.422], [6.898, 2.102, 5.891], [5.878, 6.744, 7.371], [2.906, 7.176, 8.931], [1.294, 3.231, 8.473], [0.077, 8.349, 4.144], [5.182, 4.427, 5.396], [5.253, 7.65, 4.225], [8.074, 9.952, 1.335], [5.678, 9.83, 0.186], [9.731, 3.061, 0.747], [2.767, 3.043, 10.665], [7.589, 11.112, 9.864], [7.17, 2.92, 1.151], [5.761, 11.121, 6.733], [5.058, 0.892, 4.488], [9.855, 0.391, 0.329], [8.377, 5.288, 1.337], [3.642, 7.695, 2.126], [1.379, 5.316, 6.927], [7.2, 8.708, 6.147], [5.48, 1.122, 1.987], [2.297, 3.872, 1.869], [7.741, 7.745, 0.029], [3.222, 5.554, 11.207], [4.672, 2.482, 7.252], [1.966, 3.617, 5.114], [0.985, 10.868, 4.544], [1.118, 6.031, 4.49], [8.373, 8.477, 3.815], [0.953, 5.762, 9.82], [2.069, 7.859, 11.216], [6.654, 4.276, 7.7], [6.289, 8.107, 1.974], [9.582, 9.918, 5.722], [1.808, 9.499, 2.087], [9.676, 1.367, 5.271], [3.642, 6.263, 5.971], [3.034, 0.965, 2.914], [9.295, 1.951, 9.61], [4.231, 4.884, 8.349], [5.489, 1.494, 10.755], [4.719, 3.567, 1.001], [8.553, 6.846, 8.684], [8.745, 0.963, 2.614], [10.321, 7.245, 6.742], [8.355, 5.697, 6.088], [7.41, 5.767, 3.82], [10.126, 4.922, 8.007], [0.09, 2.115, 3.109], [4.888, 10.576, 8.983], [9.963, 6.242, 3.384], [6.362, 5.949, 9.807], [2.731, 0.095, 6.438], [3.957, 8.873, 6.915], [8.881, 3.573, 3.268], [7.41, 10.918, 4.718], [8.823, 0.315, 7.583], [0.989, 7.005, 2.084], [0.097, 0.13, 6.942]], "Si": [[1.704, 2.296, 9.723], [5.707, 2.282, 0.867], [4.88, 8.416, 2.866], [0.804, 4.767, 5.461], [2.156, 8.051, 1.539], [8.501, 3.695, 1.599], [6.325, 2.748, 7.28], [9.298, 6.141, 7.396], [2.276, 6.533, 10.296], [1.323, 10.739, 6.091], [8.053, 9.46, 5.015], [4.533, 0.379, 3.043], [10.136, 1.854, 10.996], [0.204, 6.855, 3.46], [9.251, 11.03, 1.693], [8.195, 0.98, 8.934], [7.387, 7.23, 9.73], [5.737, 5.453, 8.394], [6.919, 9.047, 0.727], [6.326, 0.631, 5.43], [3.239, 4.046, 0.548], [9.857, 0.267, 6.371]], "Zr": [[3.566, 4.323, 6.534], [3.931, 0.642, 7.882], [1.901, 2.543, 3.249], [8.118, 6.927, 2.429], [6.024, 6.226, 5.382], [5.794, 9.159, 7.562], [2.607, 7.541, 7.058]]}}, "structure_relaxed_by_dft": {"cubic_cell_side_angstrom": 11.238, "positions_angstrom": {"Al": [[0.537, 4.792, 8.439], [5.855, 11.076, 10.308], [9.02, 4.991, 4.503], [10.777, 8.556, 5.808], [0.568, 9.88, 3.165], [9.68, 1.977, 3.648]], "O": [[4.664, 9.985, 3.021], [1.127, 9.086, 6.465], [6.642, 8.504, 9.213], [2.515, 1.022, 9.116], [6.832, 1.82, 8.426], [10.527, 4.306, 5.212], [0.383, 2.009, 10.476], [10.352, 10.123, 2.368], [6.875, 2.093, 5.861], [5.864, 6.718, 7.376], [2.947, 7.154, 8.88], [1.452, 3.296, 8.398], [0.095, 8.326, 4.122], [5.141, 4.352, 5.438], [5.226, 7.63, 4.254], [8.038, 9.967, 1.318], [5.63, 9.795, 0.211], [9.732, 3.083, 0.733], [2.725, 3.03, 10.715], [7.538, 11.057, 9.837], [7.177, 2.877, 1.126], [5.763, 11.074, 6.716], [5.012, 0.887, 4.492], [9.845, 0.421, 0.31], [8.331, 5.275, 1.325], [3.644, 7.658, 2.127], [1.359, 5.356, 6.885], [7.217, 8.689, 6.154], [5.473, 1.117, 2.001], [2.33, 3.919, 1.931], [7.73, 7.723, 0.062], [3.245, 5.551, 11.179], [4.629, 2.468, 7.229], [1.939, 3.585, 5.137], [0.956, 10.864, 4.523], [1.131, 5.986, 4.428], [8.387, 8.456, 3.805], [0.976, 5.766, 9.791], [2.106, 7.865, 11.167], [6.639, 4.25, 7.707], [6.278, 8.096, 2.0], [9.57, 9.915, 5.7], [1.827, 9.484, 2.085], [9.64, 1.396, 5.274], [3.651, 6.214, 5.982], [3.005, 0.946, 2.879], [9.167, 1.984, 9.593], [4.223, 4.852, 8.379], [5.454, 1.475, 10.737], [4.732, 3.569, 1.013], [8.554, 6.8, 8.688], [8.747, 0.961, 2.617], [10.27, 7.217, 6.697], [8.309, 5.652, 6.089], [7.37, 5.756, 3.822], [10.125, 4.886, 7.983], [0.092, 2.136, 3.093], [4.867, 10.498, 8.964], [9.934, 6.221, 3.368], [6.36, 5.918, 9.819], [2.727, 0.102, 6.403], [3.959, 8.87, 6.852], [8.853, 3.567, 3.254], [7.378, 10.883, 4.673], [8.787, 0.308, 7.57], [0.982, 6.998, 2.042], [0.104, 0.169, 6.933]], "Si": [[1.741, 2.32, 9.67], [5.698, 2.267, 0.871], [4.868, 8.386, 2.887], [0.788, 4.759, 5.435], [2.168, 8.038, 1.523], [8.486, 3.686, 1.588], [6.282, 2.742, 7.241], [9.272, 6.101, 7.378], [2.31, 6.532, 10.255], [1.31, 10.726, 6.071], [8.044, 9.441, 5.0], [4.507, 0.372, 3.04], [10.088, 1.884, 10.926], [0.205, 6.834, 3.423], [9.241, 11.013, 1.671], [8.121, 0.966, 8.906], [7.39, 7.196, 9.736], [5.725, 5.43, 8.407], [6.894, 9.034, 0.737], [6.303, 0.62, 5.403], [3.246, 4.058, 0.584], [9.829, 0.285, 6.364]], "Zr": [[3.504, 4.271, 6.594], [3.944, 0.604, 7.853], [1.911, 2.541, 3.264], [8.088, 6.91, 2.42], [5.962, 6.153, 5.386], [5.797, 9.105, 7.549], [2.612, 7.537, 7.014]]}}, "run_times": ["melt and quench on the learned potential PET-MAD-S 1.6 (with VASP's single points, to correct its pressure), 6 runs (99 to 102 atoms): 3,704 to 4,798 s each on 4 vCPUs (AMD EPYC, Intel Xeon).", "r²SCAN+rVV10 relaxation in VASP, 6 runs (99 to 102 atoms): 413 to 755 s each on 16 vCPUs (AMD EPYC, Intel Xeon).", "r²SCAN response to a field in VASP, 4 runs (100 to 102 atoms): 1,887 to 3,103 s each on 16 vCPUs (AMD EPYC).", "r²SCAN+rVV10 force constants in VASP, 4 runs (100 to 102 atoms): 625 to 980 s each on 16 vCPUs (AMD EPYC, Intel Xeon).", "r²SCAN+rVV10 elastic constants in VASP, 3 runs (99 to 102 atoms): 848 to 1,221 s each on 16 vCPUs (AMD EPYC).", "HSE06 levels in VASP, 4 runs (100 to 102 atoms): 187 to 243 s each on 16 vCPUs (AMD EPYC).", "r²SCAN optical spectrum in VASP, 4 runs (100 to 102 atoms): 669 to 919 s each on 16 vCPUs (AMD EPYC).", "r²SCAN response to a field in VASP (again, by damped steps, as the Born charges had missed their sum rule), 2 runs (100 atoms): 1,781 to 2,080 s each on 16 vCPUs (AMD EPYC).", "r²SCAN+rVV10 elastic constants in VASP, with no result, 3 runs: 1,124 to 1,208 s each on 16 vCPUs (AMD EPYC)."]}